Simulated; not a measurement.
{"formula": "Gd2ReO5", "space_group": "P4/n", "property": "shifts of the vibrations at Γ with pressure", "method": {"name": "harmonic modes at Γ, from force constants by displacements in r²SCAN, in cells with 2% less and more volume, with the shape and atoms relaxed, in the same magnetic order", "program": "The DFT code, with our own scripts for the modes and their slopes", "known_error": "We haven't tested a magnet's slopes against measurement, but in 14 insulators without moments, half of 62 measured slopes, all under 10 cm⁻¹ per GPa, were met within 0.4."}, "notes": ["A Grüneisen parameter is −d ln ν/d ln V, and a slope is that times the frequency over the bulk modulus, both at zero pressure and 0 K.", "In our tests, two codes' Grüneisen parameters differed by up to 0.15 for lines above 170 cm⁻¹, and mostly by up to 0.4 for those from 90 to 150, and none under 90 was compared. For a line near 90 cm⁻¹ that pressure softens fast, they were −5.9 and −4.4.", "Polar modes are taken at their transverse frequencies.", "The magnetic order lowers the symmetry, and so splits some lines. Their means are given.", "The values leave out spin–orbit coupling.", "The remaining notes are on the crystal's structure and ground state.", "The gap in r²SCAN is typically 20 to 30% too narrow, by our tests.", "With spin–orbit coupling a gap in r²SCAN is usually too narrow, so it needn't be nearer the real one than the gap without.", "r²SCAN can choose the wrong magnetic order, or give one to a crystal that really has none."], "caution": "The crystal's structure or ground state is in some doubt; see the notes after the results.", "values": {"highest_mode_slope_cm-1_per_GPa": 2.8, "highest_mode_gruneisen_parameter": 0.51, "least_gruneisen_parameter_of_modes_from_50_cm-1": 0.32, "modes": [{"frequency_cm-1": 62, "symmetry": "Eg", "allowed_in": "Raman", "gruneisen_parameter": 2.7, "slope_cm-1_per_GPa": 1.2, "kinetic_energy_and_motion": "Gd 56%, Re 38%"}, {"frequency_cm-1": 87, "symmetry": "Eu", "allowed_in": "infrared", "gruneisen_parameter": 2.5, "slope_cm-1_per_GPa": 1.6, "kinetic_energy_and_motion": "Gd 80%"}, {"frequency_cm-1": 90, "symmetry": "Ag", "allowed_in": "Raman", "gruneisen_parameter": 1.6, "slope_cm-1_per_GPa": 1.0, "kinetic_energy_and_motion": "Re 84%; shifts ReO₄ groups"}, {"frequency_cm-1": 91, "symmetry": "Au", "allowed_in": "infrared", "gruneisen_parameter": 4.5, "slope_cm-1_per_GPa": 2.9, "kinetic_energy_and_motion": "Re 43%, Gd 42%, O 15%"}, {"frequency_cm-1": 92, "symmetry": "Bg", "allowed_in": "Raman", "gruneisen_parameter": 2.6, "slope_cm-1_per_GPa": 1.7, "kinetic_energy_and_motion": "Gd 96%"}, {"frequency_cm-1": 97, "symmetry": "Bu", "allowed_in": "neither Raman nor infrared", "gruneisen_parameter": 3.0, "slope_cm-1_per_GPa": 2.0, "kinetic_energy_and_motion": "Gd 100%"}, {"frequency_cm-1": 100, "symmetry": "Ag", "allowed_in": "Raman", "gruneisen_parameter": 3.4, "slope_cm-1_per_GPa": 2.4, "kinetic_energy_and_motion": "Gd 97%"}, {"frequency_cm-1": 104, "symmetry": "Eu", "allowed_in": "infrared", "gruneisen_parameter": 1.7, "slope_cm-1_per_GPa": 1.3, "kinetic_energy_and_motion": "Gd 86%"}, {"frequency_cm-1": 106, "symmetry": "Eg", "allowed_in": "Raman", "gruneisen_parameter": 1.7, "slope_cm-1_per_GPa": 1.3, "kinetic_energy_and_motion": "Gd 66%, Re 29%"}, {"frequency_cm-1": 113, "symmetry": "Bg", "allowed_in": "Raman", "gruneisen_parameter": 2.5, "slope_cm-1_per_GPa": 2.0, "kinetic_energy_and_motion": "Gd 96%"}, {"frequency_cm-1": 123, "symmetry": "Eg", "allowed_in": "Raman", "gruneisen_parameter": 2.0, "slope_cm-1_per_GPa": 1.7, "kinetic_energy_and_motion": "Gd 93%"}, {"frequency_cm-1": 126, "symmetry": "Au", "allowed_in": "infrared", "gruneisen_parameter": 1.4, "slope_cm-1_per_GPa": 1.2, "kinetic_energy_and_motion": "Gd 89%"}, {"frequency_cm-1": 135, "symmetry": "Eu", "allowed_in": "infrared", "gruneisen_parameter": 2.0, "slope_cm-1_per_GPa": 1.9, "kinetic_energy_and_motion": "Re 53%, O 28%, Gd 19%; shifts ReO₄ groups"}, {"frequency_cm-1": 138, "symmetry": "Eg", "allowed_in": "Raman", "gruneisen_parameter": 2.2, "slope_cm-1_per_GPa": 2.1, "kinetic_energy_and_motion": "Re 40%, Gd 35%, O 24%; shifts ReO₄ groups"}, {"frequency_cm-1": 152, "symmetry": "Bg", "allowed_in": "Raman", "gruneisen_parameter": 1.8, "slope_cm-1_per_GPa": 1.9, "kinetic_energy_and_motion": "Gd 98%"}, {"frequency_cm-1": 152, "symmetry": "Au", "allowed_in": "infrared", "gruneisen_parameter": 3.3, "slope_cm-1_per_GPa": 3.5, "kinetic_energy_and_motion": "Gd 75%, O 19%"}, {"frequency_cm-1": 155, "symmetry": "Eg", "allowed_in": "Raman", "gruneisen_parameter": 2.0, "slope_cm-1_per_GPa": 2.2, "kinetic_energy_and_motion": "Re 44%, Gd 40%, O 16%; shifts ReO₄ groups"}, {"frequency_cm-1": 160, "symmetry": "Eu", "allowed_in": "infrared", "gruneisen_parameter": 2.2, "slope_cm-1_per_GPa": 2.5, "kinetic_energy_and_motion": "Re 44%, Gd 42%"}, {"frequency_cm-1": 160, "symmetry": "Bu", "allowed_in": "neither Raman nor infrared", "gruneisen_parameter": 1.4, "slope_cm-1_per_GPa": 1.6, "kinetic_energy_and_motion": "Gd 97%"}, {"frequency_cm-1": 182, "symmetry": "Ag", "allowed_in": "Raman", "gruneisen_parameter": 1.53, "slope_cm-1_per_GPa": 2.0, "kinetic_energy_and_motion": "Gd 92%"}, {"frequency_cm-1": 184, "symmetry": "Bu", "allowed_in": "neither Raman nor infrared", "gruneisen_parameter": 1.63, "slope_cm-1_per_GPa": 2.1, "kinetic_energy_and_motion": "Gd 90%"}, {"frequency_cm-1": 203, "symmetry": "Ag", "allowed_in": "Raman", "gruneisen_parameter": 1.91, "slope_cm-1_per_GPa": 2.7, "kinetic_energy_and_motion": "Gd 94%"}, {"frequency_cm-1": 214, "symmetry": "Au", "allowed_in": "infrared", "gruneisen_parameter": 3.9, "slope_cm-1_per_GPa": 5.9, "kinetic_energy_and_motion": "O 81%, Gd 18%; turns ReO₄ groups"}, {"frequency_cm-1": 239, "symmetry": "Ag", "allowed_in": "Raman", "gruneisen_parameter": 2.8, "slope_cm-1_per_GPa": 4.7, "kinetic_energy_and_motion": "O 86%; turns ReO₄ groups"}, {"frequency_cm-1": 246, "symmetry": "Au", "allowed_in": "infrared", "gruneisen_parameter": 2.74, "slope_cm-1_per_GPa": 4.7, "kinetic_energy_and_motion": "O 83%, Gd 15%; turns ReO₄ groups"}, {"frequency_cm-1": 257, "symmetry": "Eu", "allowed_in": "infrared", "gruneisen_parameter": 1.27, "slope_cm-1_per_GPa": 2.3, "kinetic_energy_and_motion": "O 82%; turns ReO₄ groups"}, {"frequency_cm-1": 268, "symmetry": "Bu", "allowed_in": "neither Raman nor infrared", "gruneisen_parameter": 1.35, "slope_cm-1_per_GPa": 2.5, "kinetic_energy_and_motion": "O 90%; bends ReO₄ groups"}, {"frequency_cm-1": 269, "symmetry": "Eg", "allowed_in": "Raman", "gruneisen_parameter": 1.25, "slope_cm-1_per_GPa": 2.4, "kinetic_energy_and_motion": "O 89%; turns ReO₄ groups"}, {"frequency_cm-1": 271, "symmetry": "Ag", "allowed_in": "Raman", "gruneisen_parameter": 2.45, "slope_cm-1_per_GPa": 4.7, "kinetic_energy_and_motion": "O 98%; turns ReO₄ groups"}, {"frequency_cm-1": 272, "symmetry": "Bg", "allowed_in": "Raman", "gruneisen_parameter": 1.4, "slope_cm-1_per_GPa": 2.7, "kinetic_energy_and_motion": "O 97%; bends ReO₄ groups"}, {"frequency_cm-1": 279, "symmetry": "Eu", "allowed_in": "infrared", "gruneisen_parameter": 1.41, "slope_cm-1_per_GPa": 2.8, "kinetic_energy_and_motion": "O 85%; stretches Gd–O"}, {"frequency_cm-1": 281, "symmetry": "Eg", "allowed_in": "Raman", "gruneisen_parameter": 1.05, "slope_cm-1_per_GPa": 2.1, "kinetic_energy_and_motion": "O 89%; turns ReO₄ groups"}, {"frequency_cm-1": 290, "symmetry": "Bu", "allowed_in": "neither Raman nor infrared", "gruneisen_parameter": 0.92, "slope_cm-1_per_GPa": 1.9, "kinetic_energy_and_motion": "O 99%; bends ReO₄ groups"}, {"frequency_cm-1": 290, "symmetry": "Ag", "allowed_in": "Raman", "gruneisen_parameter": 0.98, "slope_cm-1_per_GPa": 2.0, "kinetic_energy_and_motion": "O 50%, Re 50%; shifts ReO₄ groups"}, {"frequency_cm-1": 292, "symmetry": "Bg", "allowed_in": "Raman", "gruneisen_parameter": 1.07, "slope_cm-1_per_GPa": 2.2, "kinetic_energy_and_motion": "O 98%; bends ReO₄ groups"}, {"frequency_cm-1": 298, "symmetry": "Eu", "allowed_in": "infrared", "gruneisen_parameter": 1.87, "slope_cm-1_per_GPa": 3.9, "kinetic_energy_and_motion": "O 90%; bends ReO₄ groups"}, {"frequency_cm-1": 308, "symmetry": "Au", "allowed_in": "infrared", "gruneisen_parameter": 0.92, "slope_cm-1_per_GPa": 2.0, "kinetic_energy_and_motion": "Re 61%, O 38%; shifts ReO₄ groups"}, {"frequency_cm-1": 321, "symmetry": "Au", "allowed_in": "infrared", "gruneisen_parameter": 0.53, "slope_cm-1_per_GPa": 1.2, "kinetic_energy_and_motion": "O 81%, Re 18%; bends ReO₄ groups"}, {"frequency_cm-1": 324, "symmetry": "Eg", "allowed_in": "Raman", "gruneisen_parameter": 1.51, "slope_cm-1_per_GPa": 3.5, "kinetic_energy_and_motion": "O 89%; bends ReO₄ groups"}, {"frequency_cm-1": 332, "symmetry": "Ag", "allowed_in": "Raman", "gruneisen_parameter": 0.53, "slope_cm-1_per_GPa": 1.2, "kinetic_energy_and_motion": "O 83%, Re 16%; bends ReO₄ groups"}, {"frequency_cm-1": 333, "symmetry": "Eg", "allowed_in": "Raman", "gruneisen_parameter": 1.67, "slope_cm-1_per_GPa": 3.9, "kinetic_energy_and_motion": "O 92%; stretches Gd–O"}, {"frequency_cm-1": 336, "symmetry": "Eu", "allowed_in": "infrared", "gruneisen_parameter": 1.43, "slope_cm-1_per_GPa": 3.4, "kinetic_energy_and_motion": "O 93%; stretches Gd–O"}, {"frequency_cm-1": 354, "symmetry": "Bg", "allowed_in": "Raman", "gruneisen_parameter": 2.33, "slope_cm-1_per_GPa": 5.8, "kinetic_energy_and_motion": "O 95%; stretches Gd–O"}, {"frequency_cm-1": 362, "symmetry": "Au", "allowed_in": "infrared", "gruneisen_parameter": 2.24, "slope_cm-1_per_GPa": 5.7, "kinetic_energy_and_motion": "O 96%; stretches Gd–O"}, {"frequency_cm-1": 398, "symmetry": "Ag", "allowed_in": "Raman", "gruneisen_parameter": 0.32, "slope_cm-1_per_GPa": 0.9, "kinetic_energy_and_motion": "O 58%, Re 42%; bends ReO₄ groups"}, {"frequency_cm-1": 401, "symmetry": "Eu", "allowed_in": "infrared", "gruneisen_parameter": 1.48, "slope_cm-1_per_GPa": 4.2, "kinetic_energy_and_motion": "O 97%; stretches Gd–O"}, {"frequency_cm-1": 407, "symmetry": "Au", "allowed_in": "infrared", "gruneisen_parameter": 0.5, "slope_cm-1_per_GPa": 1.4, "kinetic_energy_and_motion": "O 68%, Re 31%; bends ReO₄ groups"}, {"frequency_cm-1": 418, "symmetry": "Eg", "allowed_in": "Raman", "gruneisen_parameter": 1.36, "slope_cm-1_per_GPa": 4.0, "kinetic_energy_and_motion": "O 98%; stretches Gd–O"}, {"frequency_cm-1": 447, "symmetry": "Bu", "allowed_in": "neither Raman nor infrared", "gruneisen_parameter": 0.89, "slope_cm-1_per_GPa": 2.8, "kinetic_energy_and_motion": "O 100%; bends ReO₄ groups"}, {"frequency_cm-1": 454, "symmetry": "Bg", "allowed_in": "Raman", "gruneisen_parameter": 0.94, "slope_cm-1_per_GPa": 3.0, "kinetic_energy_and_motion": "O 100%; bends ReO₄ groups"}, {"frequency_cm-1": 460, "symmetry": "Eg", "allowed_in": "Raman", "gruneisen_parameter": 1.19, "slope_cm-1_per_GPa": 3.9, "kinetic_energy_and_motion": "O 99%; stretches Gd–O"}, {"frequency_cm-1": 466, "symmetry": "Eu", "allowed_in": "infrared", "gruneisen_parameter": 1.18, "slope_cm-1_per_GPa": 3.9, "kinetic_energy_and_motion": "O 97%; stretches Gd–O"}, {"frequency_cm-1": 468, "symmetry": "Bg", "allowed_in": "Raman", "gruneisen_parameter": 0.92, "slope_cm-1_per_GPa": 3.0, "kinetic_energy_and_motion": "O 100%; bends ReO₄ groups"}, {"frequency_cm-1": 503, "symmetry": "Bu", "allowed_in": "neither Raman nor infrared", "gruneisen_parameter": 0.95, "slope_cm-1_per_GPa": 3.4, "kinetic_energy_and_motion": "O 99%; bends ReO₄ groups"}, {"frequency_cm-1": 543, "symmetry": "Au", "allowed_in": "infrared", "gruneisen_parameter": 1.34, "slope_cm-1_per_GPa": 5.1, "kinetic_energy_and_motion": "O 99%; stretches Gd–O"}, {"frequency_cm-1": 557, "symmetry": "Bg", "allowed_in": "Raman", "gruneisen_parameter": 1.34, "slope_cm-1_per_GPa": 5.2, "kinetic_energy_and_motion": "O 100%; stretches Gd–O"}, {"frequency_cm-1": 573, "symmetry": "Bu", "allowed_in": "neither Raman nor infrared", "gruneisen_parameter": 0.81, "slope_cm-1_per_GPa": 3.3, "kinetic_energy_and_motion": "O 100%; stretches Re–O antisymmetrically"}, {"frequency_cm-1": 580, "symmetry": "Bg", "allowed_in": "Raman", "gruneisen_parameter": 0.81, "slope_cm-1_per_GPa": 3.3, "kinetic_energy_and_motion": "O 100%; stretches Re–O antisymmetrically"}, {"frequency_cm-1": 582, "symmetry": "Eu", "allowed_in": "infrared", "gruneisen_parameter": 0.83, "slope_cm-1_per_GPa": 3.4, "kinetic_energy_and_motion": "O 93%; stretches Re–O antisymmetrically"}, {"frequency_cm-1": 593, "symmetry": "Eg", "allowed_in": "Raman", "gruneisen_parameter": 0.67, "slope_cm-1_per_GPa": 2.8, "kinetic_energy_and_motion": "O 95%; stretches Re–O antisymmetrically"}, {"frequency_cm-1": 629, "symmetry": "Eu", "allowed_in": "infrared", "gruneisen_parameter": 0.94, "slope_cm-1_per_GPa": 4.2, "kinetic_energy_and_motion": "O 95%; stretches Re–O antisymmetrically"}, {"frequency_cm-1": 629, "symmetry": "Bu", "allowed_in": "neither Raman nor infrared", "gruneisen_parameter": 1.01, "slope_cm-1_per_GPa": 4.5, "kinetic_energy_and_motion": "O 98%; stretches Re–O antisymmetrically"}, {"frequency_cm-1": 644, "symmetry": "Bg", "allowed_in": "Raman", "gruneisen_parameter": 0.72, "slope_cm-1_per_GPa": 3.3, "kinetic_energy_and_motion": "O 99%; stretches Re–O antisymmetrically"}, {"frequency_cm-1": 672, "symmetry": "Ag", "allowed_in": "Raman", "gruneisen_parameter": 0.55, "slope_cm-1_per_GPa": 2.6, "kinetic_energy_and_motion": "O 97%; stretches Re–O symmetrically"}, {"frequency_cm-1": 685, "symmetry": "Au", "allowed_in": "infrared", "gruneisen_parameter": 0.71, "slope_cm-1_per_GPa": 3.4, "kinetic_energy_and_motion": "O 98%; stretches Re–O symmetrically"}, {"frequency_cm-1": 700, "symmetry": "Eg", "allowed_in": "Raman", "gruneisen_parameter": 0.69, "slope_cm-1_per_GPa": 3.4, "kinetic_energy_and_motion": "O 92%; stretches Re–O antisymmetrically"}, {"frequency_cm-1": 773, "symmetry": "Au", "allowed_in": "infrared", "gruneisen_parameter": 0.49, "slope_cm-1_per_GPa": 2.7, "kinetic_energy_and_motion": "O 99%; stretches Re–O symmetrically"}, {"frequency_cm-1": 780, "symmetry": "Ag", "allowed_in": "Raman", "gruneisen_parameter": 0.51, "slope_cm-1_per_GPa": 2.8, "kinetic_energy_and_motion": "O 99%; stretches Re–O symmetrically"}], "bulk_modulus_GPa": 142, "percent_change_of_axes_for_1_percent_of_volume": {"a": 0.25, "c": 0.49}}, "structure": {"origin_choice": 2, "cell": {"a": 8.577, "c": 5.712}, "sites": [["Gd", "8g", 0.0998, 0.6085, 0.2495], ["Re", "2c", 0.25, 0.25, 0.1511], ["Re", "2c", 0.25, 0.25, 0.5413], ["O", "2a", 0.25, 0.75, 0], ["O", "2b", 0.25, 0.75, 0.5], ["O", "8g", 0.0497, 0.1592, 0.6027], ["O", "8g", 0.0497, 0.3428, 0.0984]], "relaxed_in": "r²SCAN", "starting_structure": "a measured one from the Crystallography Open Database"}, "ground_state": {"method": "r²SCAN", "program": "dft", "energy_above_hull_meV_per_atom": 0, "magnetic_order": "antiferromagnetic"}, "notes_on_the_results": {"notes": ["A separate calculation of its harmonic spectrum, by frozen waves, found no imaginary mode at its own wavevectors.", "The remaining notes are on the crystal's structure and ground state.", "The ground state's band edges weren't searched for again with spin–orbit coupling, so its gap with that may be too wide."]}, "run_times": {"this_property": ["r²SCAN relaxation in a fixed cell, 7 runs (32 atoms, 90 k-points, spin-polarised): from 1.8 min (3 steps) to 4.4 min (6 steps) on 16 vCPUs (AMD EPYC), summing to 24 min.", "r²SCAN finite-difference Γ-point phonons with their ground state, 3 runs (32 atoms, 54 k-points, spin-polarised): 97 min to 2.8 h each on 16 vCPUs (Intel Xeon), summing to 6.4 h.", "Together these used 108 vCPU-hours."]}}